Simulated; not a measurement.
{"material": "amorphous Ta₀.₆Ga₀.₄O₂.₁ on 4H-SiC", "family": "amorphous insulators on GaN and silicon carbide", "design": {"channel": "4H-SiC", "host": "Ta", "guest": "Ga", "share": 0.4, "nitrogen": 0}, "what": "one periodic stack of amorphous Ta₀.₆Ga₀.₄O₂.₁ and 4H-SiC(0001), with two interfaces", "formula": "Ga12Ta18C120H24O75Si120", "method": "Quenched from the melt with the learned potential PET-MAD, and partly relaxed in r²SCAN with the channel's inner planes held. The barriers use this stack's line-up, HSE06 edges for the channel, and dielectric-dependent PBE0 edges for the vibrating glass. The channel is two mirrored halves, whose backs are capped with hydrogen and face each other across a gap.", "check_against_measurements": {"summary": "Barriers for holes were compared with 18 photoemission values from three groups, mostly of simple oxides on GaN. A change of insulator within one group's values was 0.63 eV off, against 1.03 eV for predicting no change, but among the metal oxides alone it was hardly better than predicting no change. Barriers for electrons failed the same check (1.6 eV off, no better than no change), and oxynitrides, the interface's own dipole and the other properties are unchecked.", "properties": {"barrier for holes": {"bar": "missed, with an error in a change of 0.63 eV, where 0.5 was allowed and predicting no change gives 1.03", "least_change_taken_as_resolved": "0.65 eV"}}, "failed": {"barrier for electrons": "an error in a change of 1.63 eV, against a bar of 0.50 and 1.60 for predicting no change"}}, "known_limit": "Against 12 measured cases on GaN and SiC, ten of this method's conduction edges were within about 0.8 eV, as often high as low. MgO's was about 3 eV too low, and that of an oxide of Al and Ti 1.5 eV too high. So a change in the barrier for electrons between insulators was no better than predicting none.", "caveats": ["By our own rule, a cell is partly crystallised if its cations' strongest Bragg peak is over half a perfect crystal's. Glassy ones have 0.15 to 0.4 of it, and some lie between.", "The hybrid's gaps of these glasses can miss those of real films by about 2 eV either way. Silica's is 9.9 eV against a measured 8.9 (Afanas'ev and Stesmans, 2000), and MgO's barriers on GaN are 2.3 eV for holes and 0.1 for electrons, against a measured 1.2 and 2.8 (Supardan and colleagues, 2019)."], "quench_ps": 14.1, "partly_crystallised": false, "strongest_bragg_peak_of_the_cations": 0.257, "barriers_ev": {"electrons": 0.495, "holes": 2.426}, "r2scan_gap_at_one_k_point_ev": 2.115, "largest_force_left_ev_angstrom": 0.026, "structure_from_learned_potential": {"lattice_angstrom": [[9.228, 5.328, 0.0], [-9.228, 5.328, 0.0], [0.0, 0.0, 44.197]], "sites_fractional": [["Si", 0.0017, 0.5044, 0.6188], ["Si", 0.1682, 0.8343, 0.6191], ["Si", 0.0014, 0.0024, 0.6208], ["Si", 0.1682, 0.3387, 0.6212], ["Si", 0.3347, 0.6675, 0.6197], ["Si", 0.3378, 0.1713, 0.6191], ["Si", 0.4976, 0.5021, 0.6198], ["Si", 0.6688, 0.837, 0.6203], ["Si", 0.5019, 0.0006, 0.6194], ["Si", 0.6678, 0.3389, 0.619], ["Si", 0.8337, 0.6698, 0.6204], ["Si", 0.8373, 0.1716, 0.6202], ["C", 0.1695, 0.6686, 0.6052], ["C", 0.335, 0.002, 0.606], ["C", 0.1685, 0.1707, 0.6069], ["C", 0.3332, 0.5019, 0.6056], ["C", 0.5013, 0.8338, 0.6057], ["C", 0.5018, 0.3383, 0.6048], ["C", 0.6669, 0.6691, 0.6065], ["C", 0.8344, 0.0024, 0.6061], ["C", 0.6676, 0.1698, 0.6064], ["C", 0.8353, 0.5042, 0.6056], ["C", 0.001, 0.8351, 0.6062], ["C", 0.0028, 0.3377, 0.6057], ["Si", 0.1672, 0.6667, 0.5628], ["Si", 0.3335, 0.0003, 0.5631], ["Si", 0.1667, 0.1676, 0.5636], ["Si", 0.333, 0.5, 0.563], ["Si", 0.5002, 0.8331, 0.563], ["Si", 0.5002, 0.3344, 0.5627], ["Si", 0.6667, 0.6671, 0.5633], ["Si", 0.8334, 0.0002, 0.5634], ["Si", 0.6668, 0.1671, 0.5633], ["Si", 0.8336, 0.5008, 0.5629], ["Si", 0.9999, 0.8335, 0.5633], ["Si", 0.0007, 0.334, 0.5631], ["C", 0.1667, 0.5, 0.549], ["C", 0.3333, 0.8333, 0.549], ["C", 0.1667, 1.0, 0.549], ["C", 0.3333, 0.3333, 0.549], ["C", 0.5, 0.6667, 0.549], ["C", 0.5, 0.1667, 0.549], ["C", 0.6667, 0.5, 0.549], ["C", 0.8333, 0.8333, 0.549], ["C", 0.6667, 1.0, 0.549], ["C", 0.8333, 0.3333, 0.549], ["C", 0.0, 0.6667, 0.549], ["C", 0.0, 0.1667, 0.549], ["Si", 0.1667, 0.5, 0.5061], ["Si", 0.3333, 0.8333, 0.5061], ["Si", 0.1667, 1.0, 0.5061], ["Si", 0.3333, 0.3333, 0.5061], ["Si", 0.5, 0.6667, 0.5061], ["Si", 0.5, 0.1667, 0.5061], ["Si", 0.6667, 0.5, 0.5061], ["Si", 0.8333, 0.8333, 0.5061], ["Si", 0.6667, 1.0, 0.5061], ["Si", 0.8333, 0.3333, 0.5061], ["Si", 0.0, 0.6667, 0.5061], ["Si", 0.0, 0.1667, 0.5061], ["C", 0.1667, 0.6667, 0.4918], ["C", 0.3333, 0.0, 0.4918], ["C", 0.1667, 0.1667, 0.4918], ["C", 0.3333, 0.5, 0.4918], ["C", 0.5, 0.8333, 0.4918], ["C", 0.5, 0.3333, 0.4918], ["C", 0.6667, 0.6667, 0.4918], ["C", 0.8333, 0.0, 0.4918], ["C", 0.6667, 0.1667, 0.4918], ["C", 0.8333, 0.5, 0.4918], ["C", 0.0, 0.8333, 0.4918], ["C", 0.0, 0.3333, 0.4918], ["Si", 0.1667, 0.6667, 0.4491], ["Si", 0.3333, 0.0, 0.4491], ["Si", 0.1667, 0.1667, 0.4491], ["Si", 0.3333, 0.5, 0.4491], ["Si", 0.5, 0.8333, 0.4491], ["Si", 0.5, 0.3333, 0.4491], ["Si", 0.6667, 0.6667, 0.4491], ["Si", 0.8333, 0.0, 0.4491], ["Si", 0.6667, 0.1667, 0.4491], ["Si", 0.8333, 0.5, 0.4491], ["Si", 0.0, 0.8333, 0.4491], ["Si", 0.0, 0.3333, 0.4491], ["C", 1.0, 0.5, 0.435], ["C", 0.1667, 0.8333, 0.435], ["C", 0.0, 0.0, 0.435], ["C", 0.1667, 0.3333, 0.435], ["C", 0.3333, 0.6667, 0.435], ["C", 0.3333, 0.1667, 0.435], ["C", 0.5, 0.5, 0.435], ["C", 0.6667, 0.8333, 0.435], ["C", 0.5, 1.0, 0.435], ["C", 0.6667, 0.3333, 0.435], ["C", 0.8333, 0.6667, 0.435], ["C", 0.8333, 0.1667, 0.435], ["Si", 1.0, 0.5, 0.3922], ["Si", 0.1667, 0.8333, 0.3922], ["Si", 0.0, 0.0, 0.3922], ["Si", 0.1667, 0.3333, 0.3922], ["Si", 0.3333, 0.6667, 0.3922], ["Si", 0.3333, 0.1667, 0.3922], ["Si", 0.5, 0.5, 0.3922], ["Si", 0.6667, 0.8333, 0.3922], ["Si", 0.5, 1.0, 0.3922], ["Si", 0.6667, 0.3333, 0.3922], ["Si", 0.8333, 0.6667, 0.3922], ["Si", 0.8333, 0.1667, 0.3922], ["C", 0.1667, 0.6667, 0.3779], ["C", 0.3333, 0.0, 0.3779], ["C", 0.1667, 0.1667, 0.3779], ["C", 0.3333, 0.5, 0.3779], ["C", 0.5, 0.8333, 0.3779], ["C", 0.5, 0.3333, 0.3779], ["C", 0.6667, 0.6667, 0.3779], ["C", 0.8333, 0.0, 0.3779], ["C", 0.6667, 0.1667, 0.3779], ["C", 0.8333, 0.5, 0.3779], ["C", 0.0, 0.8333, 0.3779], ["C", 0.0, 0.3333, 0.3779], ["H", 0.1667, 0.6667, 0.3537], ["H", 0.3333, 0.0, 0.3537], ["H", 0.1667, 0.1667, 0.3537], ["H", 0.3333, 0.5, 0.3537], ["H", 0.5, 0.8333, 0.3537], ["H", 0.5, 0.3333, 0.3537], ["H", 0.6667, 0.6667, 0.3537], ["H", 0.8333, 0.0, 0.3537], ["H", 0.6667, 0.1667, 0.3537], ["H", 0.8333, 0.5, 0.3537], ["H", 0.0, 0.8333, 0.3537], ["H", 0.0, 0.3333, 0.3537], ["Si", 0.0022, 0.5054, 0.0005], ["Si", 0.1676, 0.8364, 0.0016], ["Si", 0.9954, 0.9973, 0.9998], ["Si", 0.1603, 0.3345, 0.9972], ["Si", 0.3348, 0.6734, 0.0007], ["Si", 0.3336, 0.1709, 0.9988], ["Si", 0.4981, 0.4995, 0.9997], ["Si", 0.6625, 0.8347, 0.9998], ["Si", 0.5, 0.0061, 0.0006], ["Si", 0.6696, 0.3341, 0.9987], ["Si", 0.8345, 0.6685, 0.9983], ["Si", 0.8315, 0.1618, 0.9991], ["C", 0.168, 0.6694, 0.0156], ["C", 0.333, 0.0054, 0.0144], ["C", 0.1643, 0.1687, 0.0123], ["C", 0.3302, 0.5007, 0.0127], ["C", 0.4999, 0.8373, 0.0149], ["C", 0.502, 0.3345, 0.0136], ["C", 0.6655, 0.6678, 0.0129], ["C", 0.8306, 0.9974, 0.0149], ["C", 0.669, 0.1697, 0.014], ["C", 0.833, 0.5016, 0.0135], ["C", 0.999, 0.8339, 0.0143], ["C", 0.9969, 0.3337, 0.0132], ["Si", 0.167, 0.667, 0.0575], ["Si", 0.3333, 0.0014, 0.0569], ["Si", 0.1662, 0.1672, 0.056], ["Si", 0.3322, 0.4997, 0.0563], ["Si", 0.5002, 0.8341, 0.0572], ["Si", 0.5007, 0.3333, 0.0565], ["Si", 0.6667, 0.667, 0.0563], ["Si", 0.8326, 0.9993, 0.057], ["Si", 0.6675, 0.1676, 0.0567], ["Si", 0.833, 0.5001, 0.0565], ["Si", 0.9994, 0.8333, 0.0568], ["Si", 0.9995, 0.3332, 0.0563], ["C", 0.1667, 0.5, 0.0711], ["C", 0.3333, 0.8333, 0.0711], ["C", 0.1667, 1.0, 0.0711], ["C", 0.3333, 0.3333, 0.0711], ["C", 0.5, 0.6667, 0.0711], ["C", 0.5, 0.1667, 0.0711], ["C", 0.6667, 0.5, 0.0711], ["C", 0.8333, 0.8333, 0.0711], ["C", 0.6667, 1.0, 0.0711], ["C", 0.8333, 0.3333, 0.0711], ["C", 0.0, 0.6667, 0.0711], ["C", 0.0, 0.1667, 0.0711], ["Si", 0.1667, 0.5, 0.1139], ["Si", 0.3333, 0.8333, 0.1139], ["Si", 0.1667, 1.0, 0.1139], ["Si", 0.3333, 0.3333, 0.1139], ["Si", 0.5, 0.6667, 0.1139], ["Si", 0.5, 0.1667, 0.1139], ["Si", 0.6667, 0.5, 0.1139], ["Si", 0.8333, 0.8333, 0.1139], ["Si", 0.6667, 1.0, 0.1139], ["Si", 0.8333, 0.3333, 0.1139], ["Si", 0.0, 0.6667, 0.1139], ["Si", 0.0, 0.1667, 0.1139], ["C", 0.1667, 0.6667, 0.1282], ["C", 0.3333, 0.0, 0.1282], ["C", 0.1667, 0.1667, 0.1282], ["C", 0.3333, 0.5, 0.1282], ["C", 0.5, 0.8333, 0.1282], ["C", 0.5, 0.3333, 0.1282], ["C", 0.6667, 0.6667, 0.1282], ["C", 0.8333, 0.0, 0.1282], ["C", 0.6667, 0.1667, 0.1282], ["C", 0.8333, 0.5, 0.1282], ["C", 0.0, 0.8333, 0.1282], ["C", 0.0, 0.3333, 0.1282], ["Si", 0.1667, 0.6667, 0.1709], ["Si", 0.3333, 0.0, 0.1709], ["Si", 0.1667, 0.1667, 0.1709], ["Si", 0.3333, 0.5, 0.1709], ["Si", 0.5, 0.8333, 0.1709], ["Si", 0.5, 0.3333, 0.1709], ["Si", 0.6667, 0.6667, 0.1709], ["Si", 0.8333, 0.0, 0.1709], ["Si", 0.6667, 0.1667, 0.1709], ["Si", 0.8333, 0.5, 0.1709], ["Si", 0.0, 0.8333, 0.1709], ["Si", 0.0, 0.3333, 0.1709], ["C", 1.0, 0.5, 0.185], ["C", 0.1667, 0.8333, 0.185], ["C", 0.0, 0.0, 0.185], ["C", 0.1667, 0.3333, 0.185], ["C", 0.3333, 0.6667, 0.185], ["C", 0.3333, 0.1667, 0.185], ["C", 0.5, 0.5, 0.185], ["C", 0.6667, 0.8333, 0.185], ["C", 0.5, 1.0, 0.185], ["C", 0.6667, 0.3333, 0.185], ["C", 0.8333, 0.6667, 0.185], ["C", 0.8333, 0.1667, 0.185], ["Si", 1.0, 0.5, 0.2279], ["Si", 0.1667, 0.8333, 0.2279], ["Si", 0.0, 0.0, 0.2279], ["Si", 0.1667, 0.3333, 0.2279], ["Si", 0.3333, 0.6667, 0.2279], ["Si", 0.3333, 0.1667, 0.2279], ["Si", 0.5, 0.5, 0.2279], ["Si", 0.6667, 0.8333, 0.2279], ["Si", 0.5, 1.0, 0.2279], ["Si", 0.6667, 0.3333, 0.2279], ["Si", 0.8333, 0.6667, 0.2279], ["Si", 0.8333, 0.1667, 0.2279], ["C", 0.1667, 0.6667, 0.2421], ["C", 0.3333, 0.0, 0.2421], ["C", 0.1667, 0.1667, 0.2421], ["C", 0.3333, 0.5, 0.2421], ["C", 0.5, 0.8333, 0.2421], ["C", 0.5, 0.3333, 0.2421], ["C", 0.6667, 0.6667, 0.2421], ["C", 0.8333, 0.0, 0.2421], ["C", 0.6667, 0.1667, 0.2421], ["C", 0.8333, 0.5, 0.2421], ["C", 0.0, 0.8333, 0.2421], ["C", 0.0, 0.3333, 0.2421], ["H", 0.1667, 0.6667, 0.2664], ["H", 0.3333, 0.0, 0.2664], ["H", 0.1667, 0.1667, 0.2664], ["H", 0.3333, 0.5, 0.2664], ["H", 0.5, 0.8333, 0.2664], ["H", 0.5, 0.3333, 0.2664], ["H", 0.6667, 0.6667, 0.2664], ["H", 0.8333, 0.0, 0.2664], ["H", 0.6667, 0.1667, 0.2664], ["H", 0.8333, 0.5, 0.2664], ["H", 0.0, 0.8333, 0.2664], ["H", 0.0, 0.3333, 0.2664], ["O", 0.1228, 0.887, 0.8592], ["Ta", 0.3231, 0.3928, 0.772], ["O", 0.3836, 0.53, 0.8507], ["O", 0.3424, 0.6991, 0.9635], ["Ga", 0.9815, 0.1965, 0.7506], ["O", 0.0346, 0.8872, 0.7633], ["Ga", 0.0098, 0.0199, 0.6966], ["Ta", 0.5934, 0.9878, 0.8733], ["O", 0.3457, 0.3416, 0.7024], ["O", 0.3236, 0.2042, 0.8585], ["O", 0.5202, 0.6866, 0.7011], ["Ta", 0.498, 0.3226, 0.6845], ["O", 0.3421, 0.1926, 0.9617], ["O", 0.1735, 0.0411, 0.7142], ["O", 0.8313, 0.135, 0.963], ["O", 0.8241, 0.6649, 0.6579], ["Ta", 0.7275, 0.3268, 0.9193], ["Ga", 0.4978, 0.8714, 0.9425], ["Ga", 0.7058, 0.7025, 0.6868], ["Ta", 0.154, 0.0532, 0.8403], ["O", 0.4023, 0.2635, 0.7629], ["O", 0.0576, 0.7256, 0.9093], ["O", 0.3394, 0.8339, 0.9151], ["O", 0.6921, 0.2481, 0.7629], ["Ta", 0.089, 0.3359, 0.9173], ["O", 0.3397, 0.8083, 0.7057], ["Ga", 0.8584, 0.8639, 0.7553], ["Ga", 0.8756, 0.6983, 0.9223], ["O", 0.5384, 0.2012, 0.8188], ["O", 0.8381, 0.8543, 0.7128], ["Ga", 0.2387, 0.8278, 0.8782], ["O", 0.5323, 0.5253, 0.9069], ["O", 0.6486, 0.0172, 0.7129], ["Ta", 0.5525, 0.6269, 0.872], ["Ga", 0.6892, 0.2041, 0.7227], ["O", 0.2251, 0.0615, 0.8031], ["O", 0.9994, 0.9952, 0.6568], ["O", 0.4855, 0.485, 0.963], ["O", 0.0239, 0.5312, 0.9639], ["O", 0.8375, 0.6664, 0.9622], ["O", 0.1704, 0.8296, 0.9651], ["O", 0.5074, 0.9835, 0.6563], ["O", 0.9844, 0.0571, 0.8336], ["O", 0.7114, 0.7142, 0.8434], ["Ta", 0.4157, 0.3435, 0.9313], ["O", 0.5114, 0.2633, 0.9073], ["O", 0.8487, 0.0269, 0.7712], ["O", 0.9719, 0.9825, 0.9629], ["O", 0.0885, 0.3627, 0.8699], ["O", 0.3693, 0.0082, 0.7595], ["Ta", 0.1874, 0.5015, 0.8415], ["O", 0.3667, 0.187, 0.6555], ["O", 0.5025, 0.0161, 0.9643], ["O", 0.526, 0.2025, 0.7088], ["O", 0.1857, 0.5393, 0.9156], ["O", 0.335, 0.6653, 0.6577], ["O", 0.8413, 0.3508, 0.7022], ["O", 0.9972, 0.6566, 0.7061], ["Ga", 0.8303, 0.5085, 0.685], ["O", 0.6622, 0.8325, 0.6582], ["Ta", 0.8875, 0.3872, 0.7911], ["O", 0.8499, 0.183, 0.6562], ["O", 0.0016, 0.5164, 0.6564], ["O", 0.5277, 0.7842, 0.8805], ["O", 0.7383, 0.7246, 0.7805], ["O", 0.4975, 0.4895, 0.7959], ["Ta", 0.2166, 0.0475, 0.7556], ["O", 0.2212, 0.4168, 0.8035], ["O", 0.0469, 0.5133, 0.8144], ["O", 0.6031, 0.4449, 0.8504], ["O", 0.1531, 0.5023, 0.7004], ["O", 0.1518, 0.2052, 0.7614], ["Ta", 0.5255, 0.8728, 0.6877], ["O", 0.143, 0.3341, 0.9601], ["O", 0.6666, 0.36, 0.6559], ["O", 0.6609, 0.9971, 0.915], ["O", 0.2543, 0.3047, 0.9097], ["O", 0.6779, 0.98, 0.838], ["O", 0.8451, 0.2302, 0.8137], ["O", 0.4821, 0.4968, 0.6572], ["Ta", 0.6837, 0.5867, 0.8103], ["O", 0.1719, 0.8179, 0.6559], ["O", 0.7874, 0.4964, 0.7979], ["O", 0.9798, 0.3629, 0.7575], ["Ga", 0.9826, 0.3162, 0.683], ["O", 0.9013, 0.3298, 0.9185], ["O", 0.6776, 0.331, 0.9608], ["Ta", 0.1653, 0.684, 0.9381], ["Ga", 0.5078, 0.1771, 0.7781], ["O", 0.6751, 0.2113, 0.8779], ["O", 0.4239, 0.9937, 0.8645], ["Ta", 0.8367, 0.986, 0.9347], ["O", 0.2354, 0.6813, 0.8563], ["O", 0.9642, 0.1254, 0.9083], ["O", 0.9843, 0.1749, 0.7093], ["O", 0.8114, 0.8213, 0.9111], ["O", 0.6498, 0.8422, 0.962], ["O", 0.6648, 0.5136, 0.7015], ["O", 0.7837, 0.5078, 0.9071], ["Ga", 0.8371, 0.0556, 0.8135], ["Ta", 0.158, 0.6849, 0.6862], ["O", 0.3352, 0.5075, 0.7395], ["Ta", 0.5204, 0.2473, 0.858], ["Ta", 0.3345, 0.5062, 0.693], ["O", 0.1704, 0.3589, 0.6585]]}, "structure_after_r2scan": {"lattice_angstrom": [[9.228, 5.328, 0.0], [-9.228, 5.328, 0.0], [0.0, 0.0, 44.197]], "sites_fractional": [["Si", 0.0002, 0.5016, 0.6188], ["Si", 0.1669, 0.8317, 0.6194], ["Si", 0.0004, 0.9997, 0.6208], ["Si", 0.1671, 0.3356, 0.6213], ["Si", 0.3333, 0.665, 0.6198], ["Si", 0.3368, 0.168, 0.6192], ["Si", 0.4965, 0.4991, 0.62], ["Si", 0.6676, 0.8343, 0.6204], ["Si", 0.5009, 0.998, 0.6195], ["Si", 0.6668, 0.3359, 0.619], ["Si", 0.8324, 0.6671, 0.6204], ["Si", 0.8365, 0.1691, 0.6204], ["C", 0.1681, 0.6663, 0.6054], ["C", 0.3339, 0.9992, 0.6061], ["C", 0.1678, 0.1682, 0.607], ["C", 0.3325, 0.4997, 0.6059], ["C", 0.5002, 0.8317, 0.6058], ["C", 0.5008, 0.3357, 0.605], ["C", 0.6657, 0.6666, 0.6066], ["C", 0.8335, 0.0002, 0.6063], ["C", 0.6668, 0.1673, 0.6065], ["C", 0.8339, 0.5017, 0.6056], ["C", 0.0001, 0.8327, 0.6062], ["C", 0.0018, 0.3354, 0.6058], ["Si", 0.167, 0.6663, 0.5628], ["Si", 0.3333, 0.9997, 0.5631], ["Si", 0.1667, 0.1672, 0.5636], ["Si", 0.3328, 0.4997, 0.5631], ["Si", 0.5, 0.8327, 0.563], ["Si", 0.5001, 0.334, 0.5627], ["Si", 0.6664, 0.6666, 0.5634], ["Si", 0.8332, 0.9998, 0.5635], ["Si", 0.6666, 0.1666, 0.5633], ["Si", 0.8334, 0.5004, 0.5629], ["Si", 0.9998, 0.833, 0.5633], ["Si", 0.0006, 0.3336, 0.5632], ["C", 0.1667, 0.5, 0.549], ["C", 0.3333, 0.8333, 0.549], ["C", 0.1667, 1.0, 0.549], ["C", 0.3333, 0.3333, 0.549], ["C", 0.5, 0.6667, 0.549], ["C", 0.5, 0.1667, 0.549], ["C", 0.6667, 0.5, 0.549], ["C", 0.8333, 0.8333, 0.549], ["C", 0.6667, 1.0, 0.549], ["C", 0.8333, 0.3333, 0.549], ["C", 0.0, 0.6667, 0.549], ["C", 0.0, 0.1667, 0.549], ["Si", 0.1667, 0.5, 0.5061], ["Si", 0.3333, 0.8333, 0.5061], ["Si", 0.1667, 1.0, 0.5061], ["Si", 0.3333, 0.3333, 0.5061], ["Si", 0.5, 0.6667, 0.5061], ["Si", 0.5, 0.1667, 0.5061], ["Si", 0.6667, 0.5, 0.5061], ["Si", 0.8333, 0.8333, 0.5061], ["Si", 0.6667, 1.0, 0.5061], ["Si", 0.8333, 0.3333, 0.5061], ["Si", 0.0, 0.6667, 0.5061], ["Si", 0.0, 0.1667, 0.5061], ["C", 0.1667, 0.6667, 0.4918], ["C", 0.3333, 0.0, 0.4918], ["C", 0.1667, 0.1667, 0.4918], ["C", 0.3333, 0.5, 0.4918], ["C", 0.5, 0.8333, 0.4918], ["C", 0.5, 0.3333, 0.4918], ["C", 0.6667, 0.6667, 0.4918], ["C", 0.8333, 0.0, 0.4918], ["C", 0.6667, 0.1667, 0.4918], ["C", 0.8333, 0.5, 0.4918], ["C", 0.0, 0.8333, 0.4918], ["C", 0.0, 0.3333, 0.4918], ["Si", 0.1667, 0.6667, 0.4491], ["Si", 0.3333, 0.0, 0.4491], ["Si", 0.1667, 0.1667, 0.4491], ["Si", 0.3333, 0.5, 0.4491], ["Si", 0.5, 0.8333, 0.4491], ["Si", 0.5, 0.3333, 0.4491], ["Si", 0.6667, 0.6667, 0.4491], ["Si", 0.8333, 0.0, 0.4491], ["Si", 0.6667, 0.1667, 0.4491], ["Si", 0.8333, 0.5, 0.4491], ["Si", 0.0, 0.8333, 0.4491], ["Si", 0.0, 0.3333, 0.4491], ["C", 1.0, 0.5, 0.435], ["C", 0.1667, 0.8333, 0.435], ["C", 0.0, 0.0, 0.435], ["C", 0.1667, 0.3333, 0.435], ["C", 0.3333, 0.6667, 0.435], ["C", 0.3333, 0.1667, 0.435], ["C", 0.5, 0.5, 0.435], ["C", 0.6667, 0.8333, 0.435], ["C", 0.5, 1.0, 0.435], ["C", 0.6667, 0.3333, 0.435], ["C", 0.8333, 0.6667, 0.435], ["C", 0.8333, 0.1667, 0.435], ["Si", 1.0, 0.5, 0.3922], ["Si", 0.1667, 0.8333, 0.3922], ["Si", 0.0, 0.0, 0.3922], ["Si", 0.1667, 0.3333, 0.3922], ["Si", 0.3333, 0.6667, 0.3922], ["Si", 0.3333, 0.1667, 0.3922], ["Si", 0.5, 0.5, 0.3922], ["Si", 0.6667, 0.8333, 0.3922], ["Si", 0.5, 1.0, 0.3922], ["Si", 0.6667, 0.3333, 0.3922], ["Si", 0.8333, 0.6667, 0.3922], ["Si", 0.8333, 0.1667, 0.3922], ["C", 0.1667, 0.6667, 0.3779], ["C", 0.3333, 0.0, 0.3779], ["C", 0.1667, 0.1667, 0.3779], ["C", 0.3333, 0.5, 0.3779], ["C", 0.5, 0.8333, 0.3779], ["C", 0.5, 0.3333, 0.3779], ["C", 0.6667, 0.6667, 0.3779], ["C", 0.8333, 0.0, 0.3779], ["C", 0.6667, 0.1667, 0.3779], ["C", 0.8333, 0.5, 0.3779], ["C", 0.0, 0.8333, 0.3779], ["C", 0.0, 0.3333, 0.3779], ["H", 0.1667, 0.6667, 0.3537], ["H", 0.3333, 0.0, 0.3537], ["H", 0.1667, 0.1667, 0.3537], ["H", 0.3333, 0.5, 0.3537], ["H", 0.5, 0.8333, 0.3537], ["H", 0.5, 0.3333, 0.3537], ["H", 0.6667, 0.6667, 0.3537], ["H", 0.8333, 0.0, 0.3537], ["H", 0.6667, 0.1667, 0.3537], ["H", 0.8333, 0.5, 0.3537], ["H", 0.0, 0.8333, 0.3537], ["H", 0.0, 0.3333, 0.3537], ["Si", 0.0019, 0.5028, 0.001], ["Si", 0.1673, 0.834, 0.0017], ["Si", 0.9954, 0.9951, 0.0005], ["Si", 0.1602, 0.3321, 0.9981], ["Si", 0.3347, 0.6706, 0.0014], ["Si", 0.3332, 0.1684, 0.9993], ["Si", 0.4979, 0.4974, 0.0001], ["Si", 0.6629, 0.8321, 0.0004], ["Si", 0.4999, 0.0034, 0.0006], ["Si", 0.6694, 0.332, 0.9991], ["Si", 0.8343, 0.6658, 0.9987], ["Si", 0.8312, 0.1591, 0.9993], ["C", 0.1679, 0.6674, 0.0157], ["C", 0.333, 0.003, 0.0143], ["C", 0.1642, 0.1665, 0.0126], ["C", 0.3303, 0.4988, 0.013], ["C", 0.5, 0.8353, 0.015], ["C", 0.5019, 0.3327, 0.0137], ["C", 0.6655, 0.6654, 0.013], ["C", 0.8308, 0.9957, 0.0152], ["C", 0.6686, 0.1673, 0.0139], ["C", 0.833, 0.4995, 0.0137], ["C", 0.9991, 0.8318, 0.0144], ["C", 0.9964, 0.3316, 0.0134], ["Si", 0.167, 0.6667, 0.0576], ["Si", 0.3333, 0.0009, 0.0569], ["Si", 0.1661, 0.1667, 0.0563], ["Si", 0.3322, 0.4994, 0.0565], ["Si", 0.5002, 0.8338, 0.0573], ["Si", 0.5007, 0.333, 0.0566], ["Si", 0.6667, 0.6665, 0.0564], ["Si", 0.8326, 0.999, 0.0572], ["Si", 0.6674, 0.1671, 0.0567], ["Si", 0.8329, 0.4996, 0.0566], ["Si", 0.9994, 0.8328, 0.0569], ["Si", 0.9991, 0.3327, 0.0565], ["C", 0.1667, 0.5, 0.0711], ["C", 0.3333, 0.8333, 0.0711], ["C", 0.1667, 1.0, 0.0711], ["C", 0.3333, 0.3333, 0.0711], ["C", 0.5, 0.6667, 0.0711], ["C", 0.5, 0.1667, 0.0711], ["C", 0.6667, 0.5, 0.0711], ["C", 0.8333, 0.8333, 0.0711], ["C", 0.6667, 1.0, 0.0711], ["C", 0.8333, 0.3333, 0.0711], ["C", 0.0, 0.6667, 0.0711], ["C", 0.0, 0.1667, 0.0711], ["Si", 0.1667, 0.5, 0.1139], ["Si", 0.3333, 0.8333, 0.1139], ["Si", 0.1667, 1.0, 0.1139], ["Si", 0.3333, 0.3333, 0.1139], ["Si", 0.5, 0.6667, 0.1139], ["Si", 0.5, 0.1667, 0.1139], ["Si", 0.6667, 0.5, 0.1139], ["Si", 0.8333, 0.8333, 0.1139], ["Si", 0.6667, 1.0, 0.1139], ["Si", 0.8333, 0.3333, 0.1139], ["Si", 0.0, 0.6667, 0.1139], ["Si", 0.0, 0.1667, 0.1139], ["C", 0.1667, 0.6667, 0.1282], ["C", 0.3333, 0.0, 0.1282], ["C", 0.1667, 0.1667, 0.1282], ["C", 0.3333, 0.5, 0.1282], ["C", 0.5, 0.8333, 0.1282], ["C", 0.5, 0.3333, 0.1282], ["C", 0.6667, 0.6667, 0.1282], ["C", 0.8333, 0.0, 0.1282], ["C", 0.6667, 0.1667, 0.1282], ["C", 0.8333, 0.5, 0.1282], ["C", 0.0, 0.8333, 0.1282], ["C", 0.0, 0.3333, 0.1282], ["Si", 0.1667, 0.6667, 0.1709], ["Si", 0.3333, 0.0, 0.1709], ["Si", 0.1667, 0.1667, 0.1709], ["Si", 0.3333, 0.5, 0.1709], ["Si", 0.5, 0.8333, 0.1709], ["Si", 0.5, 0.3333, 0.1709], ["Si", 0.6667, 0.6667, 0.1709], ["Si", 0.8333, 0.0, 0.1709], ["Si", 0.6667, 0.1667, 0.1709], ["Si", 0.8333, 0.5, 0.1709], ["Si", 0.0, 0.8333, 0.1709], ["Si", 0.0, 0.3333, 0.1709], ["C", 1.0, 0.5, 0.185], ["C", 0.1667, 0.8333, 0.185], ["C", 0.0, 0.0, 0.185], ["C", 0.1667, 0.3333, 0.185], ["C", 0.3333, 0.6667, 0.185], ["C", 0.3333, 0.1667, 0.185], ["C", 0.5, 0.5, 0.185], ["C", 0.6667, 0.8333, 0.185], ["C", 0.5, 1.0, 0.185], ["C", 0.6667, 0.3333, 0.185], ["C", 0.8333, 0.6667, 0.185], ["C", 0.8333, 0.1667, 0.185], ["Si", 1.0, 0.5, 0.2279], ["Si", 0.1667, 0.8333, 0.2279], ["Si", 0.0, 0.0, 0.2279], ["Si", 0.1667, 0.3333, 0.2279], ["Si", 0.3333, 0.6667, 0.2279], ["Si", 0.3333, 0.1667, 0.2279], ["Si", 0.5, 0.5, 0.2279], ["Si", 0.6667, 0.8333, 0.2279], ["Si", 0.5, 1.0, 0.2279], ["Si", 0.6667, 0.3333, 0.2279], ["Si", 0.8333, 0.6667, 0.2279], ["Si", 0.8333, 0.1667, 0.2279], ["C", 0.1667, 0.6667, 0.2421], ["C", 0.3333, 0.0, 0.2421], ["C", 0.1667, 0.1667, 0.2421], ["C", 0.3333, 0.5, 0.2421], ["C", 0.5, 0.8333, 0.2421], ["C", 0.5, 0.3333, 0.2421], ["C", 0.6667, 0.6667, 0.2421], ["C", 0.8333, 0.0, 0.2421], ["C", 0.6667, 0.1667, 0.2421], ["C", 0.8333, 0.5, 0.2421], ["C", 0.0, 0.8333, 0.2421], ["C", 0.0, 0.3333, 0.2421], ["H", 0.1667, 0.6667, 0.2664], ["H", 0.3333, 0.0, 0.2664], ["H", 0.1667, 0.1667, 0.2664], ["H", 0.3333, 0.5, 0.2664], ["H", 0.5, 0.8333, 0.2664], ["H", 0.5, 0.3333, 0.2664], ["H", 0.6667, 0.6667, 0.2664], ["H", 0.8333, 0.0, 0.2664], ["H", 0.6667, 0.1667, 0.2664], ["H", 0.8333, 0.5, 0.2664], ["H", 0.0, 0.8333, 0.2664], ["H", 0.0, 0.3333, 0.2664], ["O", 0.1137, 0.864, 0.8573], ["Ta", 0.3157, 0.3766, 0.7717], ["O", 0.3757, 0.5114, 0.8515], ["O", 0.3421, 0.6941, 0.9639], ["Ga", 0.973, 0.1764, 0.7509], ["O", 0.0281, 0.8684, 0.7637], ["Ga", 0.0042, 0.0074, 0.6964], ["Ta", 0.5824, 0.9675, 0.874], ["O", 0.3426, 0.3322, 0.7024], ["O", 0.3125, 0.1794, 0.8603], ["O", 0.5157, 0.6779, 0.7012], ["Ta", 0.4955, 0.3141, 0.6846], ["O", 0.3409, 0.1878, 0.9621], ["O", 0.1658, 0.0253, 0.7143], ["O", 0.8306, 0.1296, 0.9631], ["O", 0.8213, 0.6589, 0.658], ["Ta", 0.7239, 0.3165, 0.9197], ["Ga", 0.4994, 0.8642, 0.943], ["Ga", 0.6994, 0.6918, 0.6862], ["Ta", 0.1444, 0.0336, 0.8405], ["O", 0.3951, 0.2461, 0.7632], ["O", 0.0609, 0.7213, 0.9094], ["O", 0.3428, 0.825, 0.9147], ["O", 0.6859, 0.2296, 0.7632], ["Ta", 0.0871, 0.3288, 0.9185], ["O", 0.3358, 0.7992, 0.7062], ["Ga", 0.8524, 0.845, 0.755], ["Ga", 0.8755, 0.6886, 0.9228], ["O", 0.5288, 0.1838, 0.8192], ["O", 0.8334, 0.8415, 0.7127], ["Ga", 0.2312, 0.8117, 0.8781], ["O", 0.5375, 0.5196, 0.9074], ["O", 0.6439, 0.0066, 0.7131], ["Ta", 0.549, 0.6079, 0.8713], ["Ga", 0.6868, 0.1948, 0.7226], ["O", 0.2157, 0.0474, 0.8031], ["O", 0.998, 0.9913, 0.6567], ["O", 0.4844, 0.4815, 0.9633], ["O", 0.0251, 0.5275, 0.9642], ["O", 0.8372, 0.6603, 0.9625], ["O", 0.1703, 0.8248, 0.9651], ["O", 0.5047, 0.9793, 0.6567], ["O", 0.9735, 0.0368, 0.835], ["O", 0.7074, 0.6969, 0.8424], ["Ta", 0.4164, 0.3385, 0.9321], ["O", 0.5095, 0.256, 0.9078], ["O", 0.8435, 0.0072, 0.772], ["O", 0.9719, 0.9782, 0.9636], ["O", 0.0834, 0.3519, 0.8706], ["O", 0.3617, 0.9912, 0.7604], ["Ta", 0.1821, 0.4862, 0.8417], ["O", 0.365, 0.1797, 0.6556], ["O", 0.5027, 0.0096, 0.9642], ["O", 0.5235, 0.1951, 0.7094], ["O", 0.184, 0.5317, 0.916], ["O", 0.3318, 0.6611, 0.658], ["O", 0.8393, 0.3434, 0.7026], ["O", 0.9937, 0.648, 0.7062], ["Ga", 0.8283, 0.5008, 0.6844], ["O", 0.658, 0.8258, 0.6584], ["Ta", 0.8812, 0.3675, 0.7916], ["O", 0.8482, 0.1787, 0.6565], ["O", 0.9991, 0.5118, 0.6566], ["O", 0.5263, 0.7667, 0.8805], ["O", 0.7317, 0.7018, 0.7791], ["O", 0.4891, 0.4715, 0.7957], ["Ta", 0.2096, 0.0302, 0.7558], ["O", 0.2154, 0.3989, 0.8035], ["O", 0.0394, 0.4955, 0.8147], ["O", 0.5899, 0.4269, 0.8511], ["O", 0.1494, 0.4944, 0.7005], ["O", 0.1449, 0.1874, 0.7613], ["Ta", 0.5208, 0.8649, 0.6873], ["O", 0.1413, 0.3293, 0.9608], ["O", 0.6659, 0.3544, 0.6562], ["O", 0.6594, 0.9848, 0.915], ["O", 0.2558, 0.3024, 0.9105], ["O", 0.6678, 0.9643, 0.8385], ["O", 0.8392, 0.2122, 0.8145], ["O", 0.4815, 0.4916, 0.6577], ["Ta", 0.6762, 0.5673, 0.8096], ["O", 0.1697, 0.8145, 0.6563], ["O", 0.7783, 0.4735, 0.7991], ["O", 0.9751, 0.3438, 0.7582], ["Ga", 0.981, 0.3074, 0.6834], ["O", 0.8986, 0.3209, 0.919], ["O", 0.6771, 0.3278, 0.9611], ["Ta", 0.1675, 0.6788, 0.9388], ["Ga", 0.5017, 0.1614, 0.7784], ["O", 0.6657, 0.1941, 0.8786], ["O", 0.4152, 0.9791, 0.8648], ["Ta", 0.8375, 0.9787, 0.9352], ["O", 0.2333, 0.6666, 0.8565], ["O", 0.9664, 0.1189, 0.909], ["O", 0.9794, 0.1626, 0.7095], ["O", 0.8164, 0.8156, 0.9121], ["O", 0.6509, 0.8372, 0.9626], ["O", 0.6624, 0.5051, 0.7016], ["O", 0.7849, 0.4989, 0.9074], ["Ga", 0.8279, 0.0356, 0.8144], ["Ta", 0.1549, 0.6791, 0.6861], ["O", 0.3292, 0.4954, 0.7395], ["Ta", 0.5111, 0.228, 0.8587], ["Ta", 0.3308, 0.4974, 0.6932], ["O", 0.1687, 0.3524, 0.6589]]}, "definitions": "The barrier for holes is the channel's valence edge less the insulator's, and that for electrons is the insulator's conduction edge less the channel's. By our own rule, the glass's valence edge passes over one filled level for every 20 anions, which in oxides usually puts it 0.2 to 0.7 eV under the highest, and with nitrogen can put it further. Its conduction edge passes over up to as many empty levels that are spread over fewer than ten atoms.", "run_times": ["r²SCAN and HSE06 on the channel's crystal (8 atoms): 8 s on 16 vCPUs (Intel Xeon).", "melt, quench and vibrations of the glass with PET-MAD, 6 runs (105 atoms): 2,636 to 2,889 s each on 4 vCPUs (AMD EPYC).", "r²SCAN relaxation of the glass in the DFT code, 6 runs (105 atoms): 192 to 932 s each on 16 vCPUs (AMD EPYC, Intel Xeon).", "levels of the glass in the DFT code, once with HSE06 and twice with dielectric-dependent PBE0, 6 runs (105 atoms): 303 to 545 s each on 16 vCPUs (AMD EPYC, Intel Xeon).", "melt and quench of the insulator on the channel with PET-MAD, 10 runs (273 atoms): 771 to 1,525 s each on 16 vCPUs (AMD EPYC, Intel Xeon).", "r²SCAN relaxation of the stack in the DFT code, 10 runs (369 atoms): 169 to 576 s each on 16 vCPUs (AMD EPYC, Intel Xeon)."]}